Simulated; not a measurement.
{"material": "amorphous Ga₀.₈Ba₀.₂O₁.₄ on InAs", "family": "amorphous insulators on silicon, germanium and other cubic channels", "design": {"channel": "InAs", "host": "Ga", "guest": "Ba", "share": 0.2, "nitrogen": 0}, "what": "one cell of amorphous Ga₀.₈Ba₀.₂O₁.₄", "formula": "Ba10Ga40O70", "method": "Quenched from the melt with the learned potential PET-MAD, which also gave the vibrations, and relaxed with its cell in r²SCAN (our DFT code). The gap with vibrations is from one snapshot, so its difference from the gap at rest is noisy. A gap is at Γ. It passes over one filled level for every 20 anions, and up to as many empty ones that are spread over fewer than ten atoms. The optical permittivity is from r²SCAN in VASP.", "check_against_measurements": {"summary": "This method failed its check, against internal photoemission from one group on 12 channels and photoemission from seven groups on silicon. Between channels, a change in the insulator's conduction edge over the channel's valence edge was 0.68 eV off (root mean square), where 0.5 was allowed and predicting no change gives 0.70. A change of insulator was 0.69 eV off for electrons, against 0.64, and 0.87 for holes, against 0.92. Without silica, both were about twice as far off as predicting no change. Against internal photoemission, the conduction edges of insulators other than silica lay 0.5 eV too low on silicon, on average, and 0.5 eV too high on germanium. Barriers for holes were 0.7 eV too high on average, and Al₂O₃'s and HfO₂'s on silicon 0.9 to 2.3 eV too high. Nine of the alloy channels weren't compared, SiGe among them. The channel's gap, which the barrier for electrons subtracts, is unchecked, as are the density, the permittivity and the bonds.", "properties": {}}, "caveats": ["By our own rule, a cell is partly crystallised if its cations' strongest Bragg peak is over half a perfect crystal's. Glassy ones have 0.15 to 0.4 of it, and some lie between.", "The hybrid's gaps of these glasses can miss those of real films by about 2 eV either way. Silica's is 9.9 eV against a measured 8.9 (Afanas'ev and Stesmans, 2000)."], "quench_ps": 14.4, "partly_crystallised": false, "density_g_cm3": 4.876, "optical_permittivity_zz": 3.138, "gap_ev": {"r2scan": 3.093, "hse06": 4.204, "dielectric_dependent_pbe0": 5.608, "dielectric_dependent_pbe0_with_vibrations": 5.294}, "cations": {"Ba": {"anions_around": 6.4, "median_bond_angstrom": 2.823}, "Ga": {"anions_around": 4.2, "median_bond_angstrom": 1.86}}, "largest_force_left_ev_angstrom": 0.039, "structure_from_learned_potential": {"lattice_angstrom": [[12.166, 0.0, 0.0], [0.0, 12.166, 0.0], [0.0, 0.0, 12.166]], "sites_fractional": [["Ga", 0.2413, 0.0542, 0.1661], ["Ga", 0.1315, 0.1687, 0.3748], ["Ga", 0.6507, 0.8947, 0.001], ["Ba", 0.8492, 0.2637, 0.7909], ["Ga", 0.4052, 0.1618, 0.2895], ["O", 0.1334, 0.4902, 0.0281], ["O", 0.9713, 0.4433, 0.8442], ["O", 0.1153, 0.8455, 0.8041], ["O", 0.0421, 0.0949, 0.2746], ["Ga", 0.3212, 0.4009, 0.3584], ["O", 0.0876, 0.705, 0.1262], ["Ga", 0.9713, 0.5957, 0.1267], ["O", 0.3033, 0.5676, 0.1374], ["O", 0.6866, 0.3764, 0.1474], ["Ga", 0.9756, 0.3905, 0.3121], ["Ga", 0.2228, 0.3147, 0.7557], ["O", 0.3882, 0.1061, 0.1434], ["Ga", 0.5233, 0.7248, 0.8592], ["O", 0.9158, 0.4553, 0.0649], ["Ga", 0.3755, 0.627, 0.2541], ["O", 0.1931, 0.92, 0.1327], ["O", 0.177, 0.3112, 0.9013], ["O", 0.6445, 0.0518, 0.5209], ["O", 0.521, 0.2229, 0.9931], ["O", 0.069, 0.3023, 0.4059], ["O", 0.0278, 0.6532, 0.7577], ["Ga", 0.1747, 0.7926, 0.2151], ["O", 0.4322, 0.3059, 0.3132], ["Ga", 0.0338, 0.9712, 0.3653], ["O", 0.6877, 0.8637, 0.3749], ["O", 0.4343, 0.6849, 0.969], ["O", 0.5108, 0.9469, 0.0144], ["Ga", 0.9295, 0.5868, 0.8522], ["O", 0.007, 0.9818, 0.6767], ["O", 0.1569, 0.159, 0.0959], ["O", 0.3925, 0.5321, 0.3674], ["O", 0.1146, 0.0529, 0.8803], ["O", 0.4728, 0.8705, 0.5194], ["Ga", 0.6808, 0.5325, 0.8696], ["Ga", 0.956, 0.0572, 0.5568], ["O", 0.7918, 0.5902, 0.7871], ["Ga", 0.7825, 0.0865, 0.0336], ["Ga", 0.1236, 0.1799, 0.946], ["Ga", 0.5305, 0.6367, 0.6478], ["Ga", 0.3077, 0.511, 0.5994], ["Ga", 0.6248, 0.8967, 0.502], ["Ba", 0.5246, 0.8631, 0.2371], ["Ba", 0.2506, 0.8275, 0.503], ["Ga", 0.0673, 0.6245, 0.6097], ["O", 0.8459, 0.6459, 0.1969], ["O", 0.6428, 0.8154, 0.8671], ["O", 0.6768, 0.3858, 0.8802], ["O", 0.2601, 0.3997, 0.5017], ["Ba", 0.6122, 0.4522, 0.3328], ["O", 0.7796, 0.9586, 0.9446], ["O", 0.5197, 0.081, 0.3366], ["Ga", 0.748, 0.265, 0.5519], ["Ba", 0.0109, 0.8844, 0.9981], ["O", 0.7619, 0.0522, 0.7537], ["O", 0.4945, 0.0336, 0.7175], ["O", 0.2235, 0.3747, 0.2459], ["O", 0.7909, 0.3951, 0.6147], ["Ba", 0.2325, 0.6271, 0.8839], ["Ba", 0.502, 0.356, 0.7424], ["O", 0.5615, 0.5877, 0.7931], ["Ga", 0.6166, 0.3387, 0.0155], ["Ga", 0.7474, 0.9067, 0.7857], ["O", 0.4483, 0.7551, 0.7255], ["O", 0.8568, 0.4399, 0.388], ["O", 0.5189, 0.6392, 0.2007], ["O", 0.7739, 0.2346, 0.0048], ["Ga", 0.5455, 0.1575, 0.4672], ["O", 0.9034, 0.9664, 0.4397], ["Ga", 0.49, 0.8896, 0.6694], ["O", 0.9092, 0.0539, 0.1079], ["Ga", 0.1752, 0.5002, 0.1745], ["Ga", 0.7704, 0.6842, 0.0739], ["O", 0.6467, 0.8867, 0.6579], ["Ga", 0.8797, 0.4784, 0.5317], ["Ga", 0.523, 0.0893, 0.0584], ["O", 0.6566, 0.2598, 0.4308], ["O", 0.8492, 0.8056, 0.7292], ["Ga", 0.3675, 0.1107, 0.6643], ["O", 0.6613, 0.0607, 0.1243], ["Ba", 0.3358, 0.3274, 0.0609], ["Ba", 0.7585, 0.0837, 0.3213], ["O", 0.663, 0.6042, 0.0026], ["Ga", 0.6399, 0.0775, 0.6738], ["O", 0.2824, 0.4538, 0.741], ["Ga", 0.8265, 0.341, 0.1063], ["O", 0.6564, 0.6745, 0.5813], ["O", 0.26, 0.1148, 0.3121], ["O", 0.4989, 0.4452, 0.0192], ["O", 0.2699, 0.994, 0.666], ["Ga", 0.7811, 0.6802, 0.6639], ["O", 0.3381, 0.2181, 0.7643], ["O", 0.6489, 0.2283, 0.6643], ["Ga", 0.5135, 0.5888, 0.0583], ["O", 0.2211, 0.6321, 0.5972], ["O", 0.3074, 0.7601, 0.285], ["O", 0.8744, 0.1807, 0.5554], ["O", 0.0464, 0.7702, 0.5663], ["Ga", 0.0018, 0.1675, 0.142], ["O", 0.6973, 0.8085, 0.1124], ["O", 0.0415, 0.5145, 0.2488], ["Ba", 0.8709, 0.7484, 0.385], ["O", 0.4201, 0.1819, 0.542], ["O", 0.1158, 0.2725, 0.6596], ["Ga", 0.1171, 0.3587, 0.5405], ["O", 0.4569, 0.5221, 0.5933], ["O", 0.0982, 0.062, 0.4789], ["O", 0.8783, 0.6263, 0.5622], ["Ga", 0.1462, 0.9864, 0.7503], ["O", 0.9205, 0.2801, 0.2162], ["Ga", 0.0317, 0.3959, 0.972], ["Ga", 0.0026, 0.819, 0.7029], ["O", 0.9942, 0.2469, 0.998], ["O", 0.0878, 0.8388, 0.3336], ["O", 0.9064, 0.6672, 0.9842], ["O", 0.0341, 0.4843, 0.5538]]}, "structure_after_r2scan": {"lattice_angstrom": [[12.109, 0.061, 0.14], [0.061, 12.149, -0.249], [0.14, -0.249, 12.234]], "sites_fractional": [["Ga", 0.2436, 0.0608, 0.1623], ["Ga", 0.1296, 0.1733, 0.3717], ["Ga", 0.6574, 0.8914, 0.0043], ["Ba", 0.8528, 0.2602, 0.7853], ["Ga", 0.4086, 0.1617, 0.2905], ["O", 0.1098, 0.5027, 0.0424], ["O", 0.9746, 0.4431, 0.8416], ["O", 0.111, 0.8511, 0.8001], ["O", 0.0458, 0.0961, 0.2683], ["Ga", 0.3168, 0.3992, 0.3591], ["O", 0.0999, 0.7142, 0.1119], ["Ga", 0.9861, 0.5975, 0.1163], ["O", 0.3013, 0.5531, 0.134], ["O", 0.6782, 0.3772, 0.1475], ["Ga", 0.974, 0.3972, 0.3149], ["Ga", 0.2164, 0.324, 0.7597], ["O", 0.3918, 0.112, 0.1416], ["Ga", 0.5247, 0.7256, 0.8669], ["O", 0.9033, 0.4583, 0.0636], ["Ga", 0.3744, 0.6203, 0.2483], ["O", 0.2024, 0.9242, 0.1259], ["O", 0.1739, 0.3242, 0.9086], ["O", 0.6399, 0.0428, 0.5229], ["O", 0.5273, 0.2157, 0.9874], ["O", 0.0626, 0.3056, 0.4074], ["O", 0.0297, 0.6557, 0.7518], ["Ga", 0.183, 0.7989, 0.2059], ["O", 0.4338, 0.3065, 0.3155], ["Ga", 0.0371, 0.975, 0.3583], ["O", 0.6864, 0.8516, 0.3784], ["O", 0.4416, 0.6837, 0.9808], ["O", 0.514, 0.9407, 0.0161], ["Ga", 0.9333, 0.5876, 0.8433], ["O", 0.006, 0.9824, 0.6706], ["O", 0.1591, 0.1629, 0.092], ["O", 0.3796, 0.5344, 0.3656], ["O", 0.1111, 0.0612, 0.8757], ["O", 0.4708, 0.8605, 0.5295], ["Ga", 0.6858, 0.529, 0.865], ["Ga", 0.9568, 0.0566, 0.5537], ["O", 0.7942, 0.5908, 0.7829], ["Ga", 0.7836, 0.0895, 0.0316], ["Ga", 0.126, 0.1878, 0.9449], ["Ga", 0.5267, 0.6349, 0.6551], ["Ga", 0.3082, 0.5087, 0.6007], ["Ga", 0.6228, 0.8851, 0.5078], ["Ba", 0.5262, 0.8528, 0.2379], ["Ba", 0.2522, 0.8238, 0.4978], ["Ga", 0.0724, 0.6241, 0.6058], ["O", 0.8631, 0.6577, 0.1903], ["O", 0.6483, 0.8105, 0.869], ["O", 0.6826, 0.382, 0.8734], ["O", 0.2583, 0.3945, 0.5028], ["Ba", 0.6083, 0.4465, 0.3401], ["O", 0.7846, 0.9568, 0.9448], ["O", 0.5152, 0.0739, 0.3399], ["Ga", 0.7442, 0.262, 0.5525], ["Ba", 0.0121, 0.8883, 0.9952], ["O", 0.7527, 0.057, 0.7638], ["O", 0.4878, 0.0363, 0.7228], ["O", 0.2218, 0.3657, 0.2457], ["O", 0.7858, 0.3951, 0.6129], ["Ba", 0.2342, 0.6341, 0.9166], ["Ba", 0.4993, 0.3564, 0.7467], ["O", 0.5626, 0.5856, 0.7964], ["Ga", 0.6237, 0.3325, 0.0083], ["Ga", 0.7457, 0.9106, 0.7895], ["O", 0.4475, 0.7566, 0.7384], ["O", 0.8504, 0.447, 0.3878], ["O", 0.5212, 0.6265, 0.2015], ["O", 0.7725, 0.2365, 0.0046], ["Ga", 0.5437, 0.1503, 0.4726], ["O", 0.9057, 0.9666, 0.434], ["Ga", 0.485, 0.8891, 0.6782], ["O", 0.9079, 0.0587, 0.1075], ["Ga", 0.1735, 0.4906, 0.1815], ["Ga", 0.7817, 0.6821, 0.0709], ["O", 0.6436, 0.8913, 0.6643], ["Ga", 0.8728, 0.4813, 0.5331], ["Ga", 0.5253, 0.086, 0.0557], ["O", 0.6557, 0.2496, 0.4318], ["O", 0.848, 0.8093, 0.7277], ["Ga", 0.3632, 0.1124, 0.6689], ["O", 0.662, 0.0615, 0.1221], ["Ba", 0.3446, 0.3205, 0.0576], ["Ba", 0.7532, 0.0675, 0.3201], ["O", 0.673, 0.5995, 0.0023], ["Ga", 0.636, 0.0749, 0.6762], ["O", 0.2794, 0.4601, 0.7424], ["Ga", 0.8225, 0.3441, 0.1113], ["O", 0.6505, 0.6793, 0.5888], ["O", 0.261, 0.1198, 0.3095], ["O", 0.5027, 0.4405, 0.0069], ["O", 0.2681, 0.9944, 0.6627], ["Ga", 0.7768, 0.6839, 0.6665], ["O", 0.329, 0.2221, 0.771], ["O", 0.6442, 0.2257, 0.6632], ["Ga", 0.5248, 0.5816, 0.0568], ["O", 0.2242, 0.6299, 0.585], ["O", 0.3135, 0.76, 0.2738], ["O", 0.8722, 0.1792, 0.5632], ["O", 0.0468, 0.767, 0.5618], ["Ga", 0.0021, 0.1713, 0.1409], ["O", 0.7027, 0.8064, 0.1121], ["O", 0.042, 0.5205, 0.2561], ["Ba", 0.8823, 0.7442, 0.3857], ["O", 0.4187, 0.1825, 0.5499], ["O", 0.1112, 0.279, 0.6637], ["Ga", 0.113, 0.3587, 0.5436], ["O", 0.4583, 0.5185, 0.5944], ["O", 0.0971, 0.0678, 0.4733], ["O", 0.8712, 0.6297, 0.5597], ["Ga", 0.1422, 0.9889, 0.7465], ["O", 0.9212, 0.2872, 0.2159], ["Ga", 0.0223, 0.3983, 0.9722], ["Ga", 0.0015, 0.8194, 0.6997], ["O", 0.9926, 0.249, 0.9993], ["O", 0.0952, 0.8421, 0.3273], ["O", 0.9151, 0.6681, 0.9776], ["O", 0.0286, 0.4847, 0.5538]]}, "run_times": ["r²SCAN and HSE06 on the channel's crystal in our DFT code (8 atoms): 52 s on 16 vCPUs (AMD EPYC).", "melt, quench and vibrations of the glass with PET-MAD, 6 runs (120 atoms): 3,152 to 3,788 s each on 4 vCPUs (AMD EPYC).", "r²SCAN relaxation of the glass in our DFT code, 6 runs (120 atoms): 149 to 359 s each on 16 vCPUs (AMD EPYC, Intel Xeon).", "levels of the glass in our DFT code, once with HSE06 and twice with dielectric-dependent PBE0, 6 runs (120 atoms): 638 to 906 s each on 16 vCPUs (AMD EPYC, Intel Xeon).", "melt and quench of the insulator on the channel with PET-MAD, 10 runs (268 atoms): 581 to 1,419 s each on 16 vCPUs (AMD EPYC, Intel Xeon).", "r²SCAN relaxation of the stack in our DFT code, 10 runs (268 atoms): 473 to 859 s each on 16 vCPUs (Intel Xeon)."]}